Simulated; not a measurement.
{"formula": "Ba2HfP2N6", "space_group": "R-3m", "property": "Bader charges", "method": {"name": "r²SCAN, with Bader's analysis of the density", "program": "our DFT code", "known_error": "In our tests on over 100 crystals, our DFT code's and VASP's mean charges of an element differed by 0.01 e in the median, and by about 0.3 e at most, in perchlorates, where our DFT code's match a calculation with all the electrons."}, "notes": ["A Bader charge is not an oxidation state: in a salt it's usually smaller, and in an alloy it also counts how the atoms share the space.", "Our own script averages the atoms' charges, and gives any maximum of the density on a bond between two like atoms of a non-metal or metalloid to those atoms.", "The values leave out spin–orbit coupling.", "The remaining notes are on the crystal's structure and ground state.", "The gap in r²SCAN is typically 20 to 30% too narrow, by our tests."], "structure": {"cell": {"a": 5.705, "c": 17.565}, "sites": [["Ba", "6c", 0, 0, 0.2169], ["Hf", "3a", 0, 0, 0], ["P", "6c", 0, 0, 0.4084], ["N", "18h", 0.1589, 0.8411, 0.5909]], "relaxed_in": "r²SCAN", "starting_structure": "a calculated one from the Alexandria database"}, "values": {"mean_charges_e": {"Ba": 1.52, "Hf": 2.6, "P": 3.23, "N": -2.02}, "mean_basin_volumes_Å3": {"Ba": 23.0, "Hf": 10.5, "P": 5.8, "N": 16.2}}, "ground_state": {"method": "r²SCAN", "program": "our DFT code", "energy_above_hull_meV_per_atom": 96, "magnetic_order": "none"}, "run_times": {"this_property": ["Our DFT code, r²SCAN single point with Bader charges (11 atoms, 245 k-points): 18 s on 4 vCPUs (AMD EPYC)."]}}